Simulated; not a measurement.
{"formula": "Ti2GeSi3", "space_group": "Pmmn", "property": "dilute substitutional solute", "of": {"solute": "S"}, "method": {"name": "r²SCAN supercell, relaxed in a fixed cell and corrected for its strain", "program": "dft", "known_error": "In pure non-magnetic metals, plain r²SCAN missed 22 measured heats of solution by 0.13 eV on average and up to 0.5, 32 changes of volume by 0.6 Å³ and up to 3.8, with transition metals' the worst, and 18 bindings with a vacancy by 0.07 eV and up to 0.2, and all three heats at saturation were 0.3 to 0.7 eV too high; no compound was checked."}, "notes": ["One atom of S took the place of one of Ge or Si or Ti in a supercell of 96 atoms that repeats every 10.1 Å, and the atoms were relaxed in the fixed cell. Each of six unlike sites was calculated.", "No site between the atoms was calculated. Each relaxation kept its starting symmetry, so a lower form with less would have been missed. Zero-point motion and the entropy of vibrations are left out.", "An element's sites are numbered in the order in which the structure lists them."], "values": {"replaces": "Ge", "heat_of_solution_from_its_element_eV": 0.45, "chemical_potential_of_the_replaced_atom_for_that_heat_from_its_element_eV": 0.0, "heat_of_solution_at_saturation_eV": 2.21, "change_of_volume_Å3_per_solute_atom": -1.5}, "structure": {"origin_choice": 2, "cell": {"a": 3.553, "b": 3.582, "c": 13.816}, "sites": [["Ti", "2a", 0.25, 0.25, 0.1443], ["Ti", "2b", 0.25, 0.75, 0.3567], ["Ge", "2a", 0.25, 0.25, 0.8074], ["Si", "2a", 0.25, 0.25, 0.4999], ["Si", "2b", 0.25, 0.75, 0], ["Si", "2b", 0.25, 0.75, 0.6856]], "relaxed_in": "r²SCAN", "starting_structure": "an ordered model of a disordered alloy, made by putting other elements into a structure from the Materials Project or the Crystallography Open Database and relaxing it with the learned potential PET-OMat"}, "ground_state": {"method": "r²SCAN", "program": "dft", "energy_above_hull_meV_per_atom": 38, "magnetic_order": "none"}, "notes_on_the_results": {"notes": ["Its heat of solution on Ge is 0.45 eV, counted from orthorhombic S₈ (space group Fddd). That is for the growth of the host that favours the solute most, with a chemical potential, counted from the element at 0 K, of 0.00 eV for Ge, in equilibrium with solid TiSi₂ from the Materials Project and solid TiSi from the Materials Project. It would be 0.57 eV on Si2, 0.64 eV on Si3, 0.77 eV on Si1, 2.58 eV on Ti1 and 2.84 eV on Ti2, in the growth that favours each. At saturation the heat on Ge is 2.21 eV, with chemical potentials, counted from the elements at 0 K, of −1.76 eV for S and 0.00 eV for Ge, in equilibrium with elemental Ge, solid TiSi₂ from the Materials Project and solid TiS from the Materials Project. The higher that is, the less dissolves. The host lies 38 meV per atom above its competing phases, which set the chemical potentials. Its own atoms' are on average that much higher, and one element's may be several times that, which would shift the heats.", "Relaxing moves the nearest atoms: 2 Si by 0.20 Å outwards on average; 6 Ti by 0.05 Å inwards on average. By the cell's stress and the host's bulk modulus, each atom of S would shrink the crystal by 1.5 Å³, or 10% of a mean atom's volume. No moment was put on the solute."]}, "run_times": {"this_property": ["Choice of a supercell: 3 s on 16 vCPUs (AMD EPYC).", "r²SCAN single point, 15 runs: from 12 s (12 atoms, 864 k-points) to 4.2 min (96 atoms, 108 k-points) on 16 vCPUs (AMD EPYC), summing to 31 min.", "r²SCAN relaxation in a fixed cell, 12 runs (96 atoms, 16 k-points): from 59 s (4 steps) to 2.0 min (9 steps) on 16 vCPUs (AMD EPYC), summing to 16 min.", "Together these used 13 vCPU-hours.", "Its runs, timed or not, include those on the perfect crystal, but not any shared ones behind its elements' energies and its competing phases."]}}